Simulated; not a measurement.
{"material": "amorphous Ge₀.₇Ti₀.₃O₂ on 4H-SiC", "family": "amorphous insulators on GaN and silicon carbide", "design": {"channel": "4H-SiC", "host": "Ge", "guest": "Ti", "share": 0.3, "nitrogen": 0}, "what": "one periodic stack of amorphous Ge₀.₇Ti₀.₃O₂ and 4H-SiC(0001), with two interfaces", "formula": "Ti10C120Ge24H24O80Si120", "method": "Quenched from the melt with the learned potential PET-MAD, and partly relaxed in r²SCAN with the channel's inner planes held. The barriers use this stack's line-up, HSE06 edges for the channel, and dielectric-dependent PBE0 edges for the vibrating glass. The channel is two mirrored halves, whose backs are capped with hydrogen and face each other across a gap.", "check_against_measurements": {"summary": "Barriers for holes were compared with 18 photoemission values from three groups, mostly of simple oxides on GaN. A change of insulator within one group's values was 0.63 eV off, against 1.03 eV for predicting no change, but among the metal oxides alone it was hardly better than predicting no change. Barriers for electrons failed the same check (1.6 eV off, no better than no change), and oxynitrides, the interface's own dipole and the other properties are unchecked.", "properties": {"barrier for holes": {"bar": "missed, with an error in a change of 0.63 eV, where 0.5 was allowed and predicting no change gives 1.03", "least_change_taken_as_resolved": "0.65 eV"}}, "failed": {"barrier for electrons": "an error in a change of 1.63 eV, against a bar of 0.50 and 1.60 for predicting no change"}}, "known_limit": "Against 12 measured cases on GaN and SiC, ten of this method's conduction edges were within about 0.8 eV, as often high as low. MgO's was about 3 eV too low, and that of an oxide of Al and Ti 1.5 eV too high. So a change in the barrier for electrons between insulators was no better than predicting none.", "caveats": ["By our own rule, a cell is partly crystallised if its cations' strongest Bragg peak is over half a perfect crystal's. Glassy ones have 0.15 to 0.4 of it, and some lie between.", "The hybrid's gaps of these glasses can miss those of real films by about 2 eV either way. Silica's is 9.9 eV against a measured 8.9 (Afanas'ev and Stesmans, 2000), and MgO's barriers on GaN are 2.3 eV for holes and 0.1 for electrons, against a measured 1.2 and 2.8 (Supardan and colleagues, 2019)."], "quench_ps": 15.0, "partly_crystallised": false, "strongest_bragg_peak_of_the_cations": 0.283, "barriers_ev": {"electrons": 0.799, "holes": 2.879}, "r2scan_gap_at_one_k_point_ev": 2.256, "largest_force_left_ev_angstrom": 0.063, "structure_from_learned_potential": {"lattice_angstrom": [[9.228, 5.328, 0.0], [-9.228, 5.328, 0.0], [0.0, 0.0, 45.111]], "sites_fractional": [["Si", 0.0017, 0.5092, 0.6095], ["Si", 0.178, 0.8357, 0.6082], ["Si", 0.005, 0.0033, 0.61], ["Si", 0.1725, 0.3399, 0.6077], ["Si", 0.3386, 0.6706, 0.6059], ["Si", 0.3359, 0.1721, 0.6069], ["Si", 0.5014, 0.5052, 0.6051], ["Si", 0.6706, 0.8381, 0.6064], ["Si", 0.5032, 0.0044, 0.6054], ["Si", 0.6614, 0.3348, 0.6076], ["Si", 0.8332, 0.6682, 0.607], ["Si", 0.8298, 0.1677, 0.6085], ["C", 0.1695, 0.6682, 0.5932], ["C", 0.3356, 0.0046, 0.5932], ["C", 0.1679, 0.17, 0.5943], ["C", 0.3353, 0.5037, 0.5923], ["C", 0.5044, 0.8379, 0.5924], ["C", 0.4989, 0.3372, 0.5923], ["C", 0.6695, 0.6711, 0.5923], ["C", 0.8384, 0.0039, 0.5943], ["C", 0.6672, 0.1714, 0.5928], ["C", 0.8326, 0.501, 0.5943], ["C", 0.006, 0.8351, 0.5957], ["C", 0.0013, 0.3383, 0.5963], ["Si", 0.1665, 0.6666, 0.5517], ["Si", 0.3332, 0.0006, 0.5515], ["Si", 0.1664, 0.167, 0.5521], ["Si", 0.3333, 0.5003, 0.5511], ["Si", 0.501, 0.8341, 0.5511], ["Si", 0.4997, 0.3337, 0.5512], ["Si", 0.6672, 0.6674, 0.551], ["Si", 0.8346, 0.0008, 0.5522], ["Si", 0.6668, 0.1676, 0.5515], ["Si", 0.8332, 0.4999, 0.5521], ["Si", 0.0013, 0.8338, 0.5526], ["Si", 0.0, 0.3344, 0.5528], ["C", 0.1667, 0.5, 0.5378], ["C", 0.3333, 0.8333, 0.5378], ["C", 0.1667, 1.0, 0.5378], ["C", 0.3333, 0.3333, 0.5378], ["C", 0.5, 0.6667, 0.5378], ["C", 0.5, 0.1667, 0.5378], ["C", 0.6667, 0.5, 0.5378], ["C", 0.8333, 0.8333, 0.5378], ["C", 0.6667, 1.0, 0.5378], ["C", 0.8333, 0.3333, 0.5378], ["C", 0.0, 0.6667, 0.5378], ["C", 0.0, 0.1667, 0.5378], ["Si", 0.1667, 0.5, 0.4959], ["Si", 0.3333, 0.8333, 0.4959], ["Si", 0.1667, 1.0, 0.4959], ["Si", 0.3333, 0.3333, 0.4959], ["Si", 0.5, 0.6667, 0.4959], ["Si", 0.5, 0.1667, 0.4959], ["Si", 0.6667, 0.5, 0.4959], ["Si", 0.8333, 0.8333, 0.4959], ["Si", 0.6667, 1.0, 0.4959], ["Si", 0.8333, 0.3333, 0.4959], ["Si", 0.0, 0.6667, 0.4959], ["Si", 0.0, 0.1667, 0.4959], ["C", 0.1667, 0.6667, 0.4819], ["C", 0.3333, 0.0, 0.4819], ["C", 0.1667, 0.1667, 0.4819], ["C", 0.3333, 0.5, 0.4819], ["C", 0.5, 0.8333, 0.4819], ["C", 0.5, 0.3333, 0.4819], ["C", 0.6667, 0.6667, 0.4819], ["C", 0.8333, 0.0, 0.4819], ["C", 0.6667, 0.1667, 0.4819], ["C", 0.8333, 0.5, 0.4819], ["C", 0.0, 0.8333, 0.4819], ["C", 0.0, 0.3333, 0.4819], ["Si", 0.1667, 0.6667, 0.44], ["Si", 0.3333, 0.0, 0.44], ["Si", 0.1667, 0.1667, 0.44], ["Si", 0.3333, 0.5, 0.44], ["Si", 0.5, 0.8333, 0.44], ["Si", 0.5, 0.3333, 0.44], ["Si", 0.6667, 0.6667, 0.44], ["Si", 0.8333, 0.0, 0.44], ["Si", 0.6667, 0.1667, 0.44], ["Si", 0.8333, 0.5, 0.44], ["Si", 0.0, 0.8333, 0.44], ["Si", 0.0, 0.3333, 0.44], ["C", 1.0, 0.5, 0.4262], ["C", 0.1667, 0.8333, 0.4262], ["C", 0.0, 0.0, 0.4262], ["C", 0.1667, 0.3333, 0.4262], ["C", 0.3333, 0.6667, 0.4262], ["C", 0.3333, 0.1667, 0.4262], ["C", 0.5, 0.5, 0.4262], ["C", 0.6667, 0.8333, 0.4262], ["C", 0.5, 1.0, 0.4262], ["C", 0.6667, 0.3333, 0.4262], ["C", 0.8333, 0.6667, 0.4262], ["C", 0.8333, 0.1667, 0.4262], ["Si", 1.0, 0.5, 0.3842], ["Si", 0.1667, 0.8333, 0.3842], ["Si", 0.0, 0.0, 0.3842], ["Si", 0.1667, 0.3333, 0.3842], ["Si", 0.3333, 0.6667, 0.3842], ["Si", 0.3333, 0.1667, 0.3842], ["Si", 0.5, 0.5, 0.3842], ["Si", 0.6667, 0.8333, 0.3842], ["Si", 0.5, 1.0, 0.3842], ["Si", 0.6667, 0.3333, 0.3842], ["Si", 0.8333, 0.6667, 0.3842], ["Si", 0.8333, 0.1667, 0.3842], ["C", 0.1667, 0.6667, 0.3702], ["C", 0.3333, 0.0, 0.3702], ["C", 0.1667, 0.1667, 0.3702], ["C", 0.3333, 0.5, 0.3702], ["C", 0.5, 0.8333, 0.3702], ["C", 0.5, 0.3333, 0.3702], ["C", 0.6667, 0.6667, 0.3702], ["C", 0.8333, 0.0, 0.3702], ["C", 0.6667, 0.1667, 0.3702], ["C", 0.8333, 0.5, 0.3702], ["C", 0.0, 0.8333, 0.3702], ["C", 0.0, 0.3333, 0.3702], ["H", 0.1667, 0.6667, 0.3465], ["H", 0.3333, 0.0, 0.3465], ["H", 0.1667, 0.1667, 0.3465], ["H", 0.3333, 0.5, 0.3465], ["H", 0.5, 0.8333, 0.3465], ["H", 0.5, 0.3333, 0.3465], ["H", 0.6667, 0.6667, 0.3465], ["H", 0.8333, 0.0, 0.3465], ["H", 0.6667, 0.1667, 0.3465], ["H", 0.8333, 0.5, 0.3465], ["H", 0.0, 0.8333, 0.3465], ["H", 0.0, 0.3333, 0.3465], ["Si", 0.999, 0.5029, 0.0021], ["Si", 0.1676, 0.8358, 0.0013], ["Si", 0.996, 0.0041, 0.0012], ["Si", 0.1712, 0.3409, 0.999], ["Si", 0.3283, 0.6683, 0.9997], ["Si", 0.328, 0.163, 0.9993], ["Si", 0.4958, 0.5004, 0.9998], ["Si", 0.6612, 0.8332, 0.0], ["Si", 0.5011, 0.0039, 0.0003], ["Si", 0.6692, 0.3382, 0.9994], ["Si", 0.8359, 0.6747, 0.9988], ["Si", 0.8337, 0.1728, 0.9994], ["C", 0.1651, 0.6693, 0.0149], ["C", 0.3336, 0.0017, 0.0144], ["C", 0.1656, 0.1704, 0.0134], ["C", 0.3333, 0.505, 0.0144], ["C", 0.4962, 0.8343, 0.0137], ["C", 0.4978, 0.3322, 0.0124], ["C", 0.6661, 0.6679, 0.0132], ["C", 0.8283, 0.0026, 0.0137], ["C", 0.6675, 0.171, 0.0139], ["C", 0.8326, 0.5059, 0.0138], ["C", 0.0009, 0.8381, 0.0141], ["C", 0.0015, 0.3358, 0.0138], ["Si", 0.1667, 0.6671, 0.0563], ["Si", 0.3335, 0.0005, 0.056], ["Si", 0.1668, 0.1678, 0.0555], ["Si", 0.3333, 0.5009, 0.0558], ["Si", 0.4992, 0.8332, 0.0557], ["Si", 0.4995, 0.3328, 0.0551], ["Si", 0.6667, 0.6667, 0.0554], ["Si", 0.8322, 0.0007, 0.0557], ["Si", 0.6669, 0.1675, 0.0557], ["Si", 0.8328, 0.5013, 0.0557], ["Si", 1.0, 0.8338, 0.0559], ["Si", 0.0004, 0.3333, 0.0557], ["C", 0.1667, 0.5, 0.0696], ["C", 0.3333, 0.8333, 0.0696], ["C", 0.1667, 1.0, 0.0696], ["C", 0.3333, 0.3333, 0.0696], ["C", 0.5, 0.6667, 0.0696], ["C", 0.5, 0.1667, 0.0696], ["C", 0.6667, 0.5, 0.0696], ["C", 0.8333, 0.8333, 0.0696], ["C", 0.6667, 1.0, 0.0696], ["C", 0.8333, 0.3333, 0.0696], ["C", 0.0, 0.6667, 0.0696], ["C", 0.0, 0.1667, 0.0696], ["Si", 0.1667, 0.5, 0.1116], ["Si", 0.3333, 0.8333, 0.1116], ["Si", 0.1667, 1.0, 0.1116], ["Si", 0.3333, 0.3333, 0.1116], ["Si", 0.5, 0.6667, 0.1116], ["Si", 0.5, 0.1667, 0.1116], ["Si", 0.6667, 0.5, 0.1116], ["Si", 0.8333, 0.8333, 0.1116], ["Si", 0.6667, 1.0, 0.1116], ["Si", 0.8333, 0.3333, 0.1116], ["Si", 0.0, 0.6667, 0.1116], ["Si", 0.0, 0.1667, 0.1116], ["C", 0.1667, 0.6667, 0.1256], ["C", 0.3333, 0.0, 0.1256], ["C", 0.1667, 0.1667, 0.1256], ["C", 0.3333, 0.5, 0.1256], ["C", 0.5, 0.8333, 0.1256], ["C", 0.5, 0.3333, 0.1256], ["C", 0.6667, 0.6667, 0.1256], ["C", 0.8333, 0.0, 0.1256], ["C", 0.6667, 0.1667, 0.1256], ["C", 0.8333, 0.5, 0.1256], ["C", 0.0, 0.8333, 0.1256], ["C", 0.0, 0.3333, 0.1256], ["Si", 0.1667, 0.6667, 0.1675], ["Si", 0.3333, 0.0, 0.1675], ["Si", 0.1667, 0.1667, 0.1675], ["Si", 0.3333, 0.5, 0.1675], ["Si", 0.5, 0.8333, 0.1675], ["Si", 0.5, 0.3333, 0.1675], ["Si", 0.6667, 0.6667, 0.1675], ["Si", 0.8333, 0.0, 0.1675], ["Si", 0.6667, 0.1667, 0.1675], ["Si", 0.8333, 0.5, 0.1675], ["Si", 0.0, 0.8333, 0.1675], ["Si", 0.0, 0.3333, 0.1675], ["C", 1.0, 0.5, 0.1813], ["C", 0.1667, 0.8333, 0.1813], ["C", 0.0, 0.0, 0.1813], ["C", 0.1667, 0.3333, 0.1813], ["C", 0.3333, 0.6667, 0.1813], ["C", 0.3333, 0.1667, 0.1813], ["C", 0.5, 0.5, 0.1813], ["C", 0.6667, 0.8333, 0.1813], ["C", 0.5, 1.0, 0.1813], ["C", 0.6667, 0.3333, 0.1813], ["C", 0.8333, 0.6667, 0.1813], ["C", 0.8333, 0.1667, 0.1813], ["Si", 1.0, 0.5, 0.2233], ["Si", 0.1667, 0.8333, 0.2233], ["Si", 0.0, 0.0, 0.2233], ["Si", 0.1667, 0.3333, 0.2233], ["Si", 0.3333, 0.6667, 0.2233], ["Si", 0.3333, 0.1667, 0.2233], ["Si", 0.5, 0.5, 0.2233], ["Si", 0.6667, 0.8333, 0.2233], ["Si", 0.5, 1.0, 0.2233], ["Si", 0.6667, 0.3333, 0.2233], ["Si", 0.8333, 0.6667, 0.2233], ["Si", 0.8333, 0.1667, 0.2233], ["C", 0.1667, 0.6667, 0.2372], ["C", 0.3333, 0.0, 0.2372], ["C", 0.1667, 0.1667, 0.2372], ["C", 0.3333, 0.5, 0.2372], ["C", 0.5, 0.8333, 0.2372], ["C", 0.5, 0.3333, 0.2372], ["C", 0.6667, 0.6667, 0.2372], ["C", 0.8333, 0.0, 0.2372], ["C", 0.6667, 0.1667, 0.2372], ["C", 0.8333, 0.5, 0.2372], ["C", 0.0, 0.8333, 0.2372], ["C", 0.0, 0.3333, 0.2372], ["H", 0.1667, 0.6667, 0.261], ["H", 0.3333, 0.0, 0.261], ["H", 0.1667, 0.1667, 0.261], ["H", 0.3333, 0.5, 0.261], ["H", 0.5, 0.8333, 0.261], ["H", 0.5, 0.3333, 0.261], ["H", 0.6667, 0.6667, 0.261], ["H", 0.8333, 0.0, 0.261], ["H", 0.6667, 0.1667, 0.261], ["H", 0.8333, 0.5, 0.261], ["H", 0.0, 0.8333, 0.261], ["H", 0.0, 0.3333, 0.261], ["O", 0.7978, 0.1499, 0.6433], ["O", 0.6605, 0.6606, 0.6959], ["O", 0.3564, 0.5194, 0.6976], ["O", 0.8072, 0.0951, 0.6992], ["O", 0.778, 0.8254, 0.9139], ["O", 0.9273, 0.4197, 0.9146], ["Ti", 0.9811, 0.176, 0.716], ["Ge", 0.3955, 0.5504, 0.8448], ["O", 0.9229, 0.5462, 0.7053], ["Ge", 0.3601, 0.8212, 0.6635], ["O", 0.2108, 0.6777, 0.6907], ["O", 0.8502, 0.6981, 0.9622], ["Ge", 0.2451, 0.7195, 0.8392], ["O", 0.9135, 0.1666, 0.7534], ["O", 0.3058, 0.6622, 0.9633], ["O", 0.1989, 0.8515, 0.8524], ["O", 0.7326, 0.6666, 0.8106], ["Ge", 0.9095, 0.8574, 0.9403], ["O", 0.075, 0.4306, 0.8032], ["Ti", 0.1387, 0.6047, 0.9379], ["O", 0.3401, 0.1811, 0.6436], ["O", 0.9783, 0.9942, 0.7112], ["O", 0.7423, 0.2317, 0.8062], ["Ge", 0.3408, 0.4619, 0.9381], ["O", 0.6554, 0.8322, 0.9641], ["Ge", 0.8865, 0.0334, 0.779], ["O", 0.0307, 0.2235, 0.8966], ["O", 0.2815, 0.2129, 0.816], ["O", 0.6704, 0.8274, 0.6433], ["O", 0.3225, 0.3189, 0.9148], ["Ge", 0.5458, 0.5077, 0.7175], ["O", 0.9827, 0.0034, 0.9652], ["O", 0.3894, 0.7092, 0.8541], ["O", 0.0336, 0.0055, 0.7748], ["O", 0.4738, 0.6094, 0.916], ["O", 0.6486, 0.4281, 0.7294], ["O", 0.8825, 0.71, 0.8669], ["O", 0.4969, 0.8884, 0.6898], ["O", 0.0428, 0.8118, 0.6851], ["O", 0.5043, 0.5658, 0.7501], ["Ti", 0.2206, 0.1517, 0.7776], ["Ge", 0.2291, 0.4684, 0.7816], ["O", 0.331, 0.1599, 0.7462], ["O", 0.8359, 0.1886, 0.9629], ["O", 0.0005, 0.5361, 0.6454], ["Ti", 0.0336, 0.3872, 0.8856], ["O", 0.8129, 0.6642, 0.6434], ["Ge", 0.6036, 0.7792, 0.9271], ["O", 0.0609, 0.3763, 0.7077], ["O", 0.9211, 0.1169, 0.8141], ["O", 0.2013, 0.5082, 0.9152], ["O", 0.8373, 0.4252, 0.7629], ["O", 0.2106, 0.8305, 0.6442], ["Ge", 0.9189, 0.2782, 0.8175], ["Ge", 0.4005, 0.0594, 0.7296], ["O", 0.1966, 0.362, 0.6435], ["Ti", 0.0964, 0.0028, 0.6834], ["Ge", 0.6627, 0.6703, 0.6582], ["O", 0.3207, 0.8822, 0.7428], ["Ge", 0.2136, 0.539, 0.7144], ["O", 0.244, 0.5858, 0.7518], ["O", 0.2501, 0.9802, 0.7962], ["O", 0.6886, 0.3484, 0.9631], ["O", 0.3392, 0.0608, 0.6923], ["O", 0.6149, 0.1914, 0.6887], ["O", 0.5458, 0.8895, 0.9106], ["Ge", 0.0458, 0.7195, 0.8753], ["O", 0.5543, 0.5652, 0.8592], ["Ti", 0.6643, 0.6914, 0.7748], ["O", 0.3083, 0.138, 0.9631], ["O", 0.6333, 0.3309, 0.6428], ["O", 0.4592, 0.3615, 0.6879], ["O", 0.1874, 0.3586, 0.9631], ["O", 0.5019, 0.0076, 0.9644], ["O", 0.0193, 0.0066, 0.6458], ["O", 0.4837, 0.1457, 0.8415], ["O", 0.0718, 0.9349, 0.9191], ["Ge", 0.2195, 0.8278, 0.7755], ["O", 0.2371, 0.4047, 0.8603], ["O", 0.9969, 0.5036, 0.9659], ["O", 0.4824, 0.4945, 0.9642], ["O", 0.7141, 0.8809, 0.7762], ["O", 0.7937, 0.694, 0.7507], ["Ti", 0.2015, 0.2436, 0.8847], ["O", 0.5053, 0.5216, 0.6417], ["Ge", 0.6508, 0.3138, 0.7583], ["Ti", 0.2905, 0.0713, 0.8356], ["O", 0.3861, 0.5451, 0.8054], ["O", 0.0841, 0.5865, 0.8583], ["O", 0.2021, 0.0907, 0.8684], ["O", 0.5653, 0.3318, 0.7903], ["O", 0.6682, 0.189, 0.9145], ["Ge", 0.2958, 0.3632, 0.6742], ["O", 0.1705, 0.2109, 0.693], ["O", 0.4961, 0.9965, 0.6417], ["O", 0.3536, 0.6797, 0.6418], ["O", 0.1003, 0.7126, 0.911], ["O", 0.9123, 0.3085, 0.8551], ["Ge", 0.4889, 0.2196, 0.6692], ["O", 0.5749, 0.1368, 0.7458], ["O", 0.2083, 0.3116, 0.7655], ["O", 0.724, 0.4347, 0.846], ["O", 0.1741, 0.8322, 0.9644], ["Ge", 0.6281, 0.2861, 0.8227], ["Ti", 0.888, 0.591, 0.7422], ["Ge", 0.0343, 0.6492, 0.6767], ["O", 0.268, 0.7337, 0.8013], ["Ge", 0.5241, 0.0258, 0.926], ["O", 0.0487, 0.7114, 0.7625], ["Ti", 0.6648, 0.0619, 0.675], ["Ge", 0.2301, 0.9846, 0.9399], ["O", 0.3581, 0.0033, 0.9138], ["Ge", 0.7966, 0.3027, 0.9409], ["Ge", 0.7232, 0.5978, 0.8455]]}, "structure_after_r2scan": {"lattice_angstrom": [[9.228, 5.328, 0.0], [-9.228, 5.328, 0.0], [0.0, 0.0, 45.111]], "sites_fractional": [["Si", 0.9996, 0.5037, 0.6091], ["Si", 0.1745, 0.8317, 0.6077], ["Si", 0.0034, 0.9971, 0.6095], ["Si", 0.1702, 0.3349, 0.608], ["Si", 0.3367, 0.6678, 0.6066], ["Si", 0.3339, 0.1691, 0.6066], ["Si", 0.4995, 0.5003, 0.6053], ["Si", 0.6682, 0.8328, 0.6073], ["Si", 0.5019, 0.0001, 0.6054], ["Si", 0.6598, 0.3297, 0.6073], ["Si", 0.8316, 0.6641, 0.6071], ["Si", 0.8292, 0.1637, 0.6084], ["C", 0.1679, 0.6647, 0.5934], ["C", 0.3347, 0.0018, 0.5934], ["C", 0.1658, 0.166, 0.5942], ["C", 0.3334, 0.5004, 0.593], ["C", 0.5031, 0.8341, 0.5928], ["C", 0.4979, 0.3338, 0.5923], ["C", 0.6675, 0.6673, 0.5927], ["C", 0.8364, 0.9993, 0.5948], ["C", 0.6666, 0.1671, 0.5929], ["C", 0.831, 0.4973, 0.5944], ["C", 0.0034, 0.8305, 0.595], ["C", 0.9999, 0.334, 0.5962], ["Si", 0.1664, 0.6659, 0.5517], ["Si", 0.3332, 0.0004, 0.5515], ["Si", 0.1661, 0.1664, 0.552], ["Si", 0.333, 0.5, 0.5514], ["Si", 0.501, 0.8335, 0.5513], ["Si", 0.4995, 0.3333, 0.5511], ["Si", 0.6668, 0.6669, 0.5512], ["Si", 0.834, 0.9998, 0.5523], ["Si", 0.6667, 0.1668, 0.5515], ["Si", 0.8328, 0.4992, 0.5521], ["Si", 0.0008, 0.8327, 0.5523], ["Si", 0.9999, 0.3336, 0.5527], ["C", 0.1667, 0.5, 0.5378], ["C", 0.3333, 0.8333, 0.5378], ["C", 0.1667, 1.0, 0.5378], ["C", 0.3333, 0.3333, 0.5378], ["C", 0.5, 0.6667, 0.5378], ["C", 0.5, 0.1667, 0.5378], ["C", 0.6667, 0.5, 0.5378], ["C", 0.8333, 0.8333, 0.5378], ["C", 0.6667, 1.0, 0.5378], ["C", 0.8333, 0.3333, 0.5378], ["C", 0.0, 0.6667, 0.5378], ["C", 0.0, 0.1667, 0.5378], ["Si", 0.1667, 0.5, 0.4959], ["Si", 0.3333, 0.8333, 0.4959], ["Si", 0.1667, 1.0, 0.4959], ["Si", 0.3333, 0.3333, 0.4959], ["Si", 0.5, 0.6667, 0.4959], ["Si", 0.5, 0.1667, 0.4959], ["Si", 0.6667, 0.5, 0.4959], ["Si", 0.8333, 0.8333, 0.4959], ["Si", 0.6667, 1.0, 0.4959], ["Si", 0.8333, 0.3333, 0.4959], ["Si", 0.0, 0.6667, 0.4959], ["Si", 0.0, 0.1667, 0.4959], ["C", 0.1667, 0.6667, 0.4819], ["C", 0.3333, 0.0, 0.4819], ["C", 0.1667, 0.1667, 0.4819], ["C", 0.3333, 0.5, 0.4819], ["C", 0.5, 0.8333, 0.4819], ["C", 0.5, 0.3333, 0.4819], ["C", 0.6667, 0.6667, 0.4819], ["C", 0.8333, 0.0, 0.4819], ["C", 0.6667, 0.1667, 0.4819], ["C", 0.8333, 0.5, 0.4819], ["C", 0.0, 0.8333, 0.4819], ["C", 0.0, 0.3333, 0.4819], ["Si", 0.1667, 0.6667, 0.44], ["Si", 0.3333, 0.0, 0.44], ["Si", 0.1667, 0.1667, 0.44], ["Si", 0.3333, 0.5, 0.44], ["Si", 0.5, 0.8333, 0.44], ["Si", 0.5, 0.3333, 0.44], ["Si", 0.6667, 0.6667, 0.44], ["Si", 0.8333, 0.0, 0.44], ["Si", 0.6667, 0.1667, 0.44], ["Si", 0.8333, 0.5, 0.44], ["Si", 0.0, 0.8333, 0.44], ["Si", 0.0, 0.3333, 0.44], ["C", 1.0, 0.5, 0.4262], ["C", 0.1667, 0.8333, 0.4262], ["C", 0.0, 0.0, 0.4262], ["C", 0.1667, 0.3333, 0.4262], ["C", 0.3333, 0.6667, 0.4262], ["C", 0.3333, 0.1667, 0.4262], ["C", 0.5, 0.5, 0.4262], ["C", 0.6667, 0.8333, 0.4262], ["C", 0.5, 1.0, 0.4262], ["C", 0.6667, 0.3333, 0.4262], ["C", 0.8333, 0.6667, 0.4262], ["C", 0.8333, 0.1667, 0.4262], ["Si", 1.0, 0.5, 0.3842], ["Si", 0.1667, 0.8333, 0.3842], ["Si", 0.0, 0.0, 0.3842], ["Si", 0.1667, 0.3333, 0.3842], ["Si", 0.3333, 0.6667, 0.3842], ["Si", 0.3333, 0.1667, 0.3842], ["Si", 0.5, 0.5, 0.3842], ["Si", 0.6667, 0.8333, 0.3842], ["Si", 0.5, 1.0, 0.3842], ["Si", 0.6667, 0.3333, 0.3842], ["Si", 0.8333, 0.6667, 0.3842], ["Si", 0.8333, 0.1667, 0.3842], ["C", 0.1667, 0.6667, 0.3702], ["C", 0.3333, 0.0, 0.3702], ["C", 0.1667, 0.1667, 0.3702], ["C", 0.3333, 0.5, 0.3702], ["C", 0.5, 0.8333, 0.3702], ["C", 0.5, 0.3333, 0.3702], ["C", 0.6667, 0.6667, 0.3702], ["C", 0.8333, 0.0, 0.3702], ["C", 0.6667, 0.1667, 0.3702], ["C", 0.8333, 0.5, 0.3702], ["C", 0.0, 0.8333, 0.3702], ["C", 0.0, 0.3333, 0.3702], ["H", 0.1667, 0.6667, 0.3465], ["H", 0.3333, 0.0, 0.3465], ["H", 0.1667, 0.1667, 0.3465], ["H", 0.3333, 0.5, 0.3465], ["H", 0.5, 0.8333, 0.3465], ["H", 0.5, 0.3333, 0.3465], ["H", 0.6667, 0.6667, 0.3465], ["H", 0.8333, 0.0, 0.3465], ["H", 0.6667, 0.1667, 0.3465], ["H", 0.8333, 0.5, 0.3465], ["H", 0.0, 0.8333, 0.3465], ["H", 0.0, 0.3333, 0.3465], ["Si", 0.9991, 0.4996, 0.0018], ["Si", 0.167, 0.8328, 0.0016], ["Si", 0.9958, 0.0009, 0.0012], ["Si", 0.1717, 0.3368, 0.999], ["Si", 0.3279, 0.6652, 0.9996], ["Si", 0.3285, 0.1597, 0.9995], ["Si", 0.4964, 0.497, 0.9998], ["Si", 0.6609, 0.8295, 1.0], ["Si", 0.501, 0.0005, 0.0006], ["Si", 0.6696, 0.3349, 0.9992], ["Si", 0.8364, 0.6721, 0.999], ["Si", 0.8334, 0.1684, 0.9998], ["C", 0.1646, 0.666, 0.0148], ["C", 0.3339, 0.9987, 0.0145], ["C", 0.1658, 0.1673, 0.0134], ["C", 0.3337, 0.5023, 0.0142], ["C", 0.4963, 0.8313, 0.0135], ["C", 0.4985, 0.3296, 0.0124], ["C", 0.6661, 0.665, 0.0131], ["C", 0.8281, 0.999, 0.0138], ["C", 0.6673, 0.1681, 0.0139], ["C", 0.833, 0.5031, 0.0135], ["C", 0.0009, 0.8357, 0.0143], ["C", 0.0019, 0.3329, 0.0137], ["Si", 0.1665, 0.6665, 0.0562], ["Si", 0.3336, 1.0, 0.056], ["Si", 0.1666, 0.1671, 0.0555], ["Si", 0.3333, 0.5006, 0.0557], ["Si", 0.499, 0.8325, 0.0556], ["Si", 0.4997, 0.3321, 0.0551], ["Si", 0.6666, 0.6662, 0.0553], ["Si", 0.8319, 0.9999, 0.0557], ["Si", 0.6667, 0.167, 0.0557], ["Si", 0.8329, 0.5008, 0.0556], ["Si", 1.0, 0.8335, 0.0559], ["Si", 0.0006, 0.3329, 0.0556], ["C", 0.1667, 0.5, 0.0696], ["C", 0.3333, 0.8333, 0.0696], ["C", 0.1667, 1.0, 0.0696], ["C", 0.3333, 0.3333, 0.0696], ["C", 0.5, 0.6667, 0.0696], ["C", 0.5, 0.1667, 0.0696], ["C", 0.6667, 0.5, 0.0696], ["C", 0.8333, 0.8333, 0.0696], ["C", 0.6667, 1.0, 0.0696], ["C", 0.8333, 0.3333, 0.0696], ["C", 0.0, 0.6667, 0.0696], ["C", 0.0, 0.1667, 0.0696], ["Si", 0.1667, 0.5, 0.1116], ["Si", 0.3333, 0.8333, 0.1116], ["Si", 0.1667, 1.0, 0.1116], ["Si", 0.3333, 0.3333, 0.1116], ["Si", 0.5, 0.6667, 0.1116], ["Si", 0.5, 0.1667, 0.1116], ["Si", 0.6667, 0.5, 0.1116], ["Si", 0.8333, 0.8333, 0.1116], ["Si", 0.6667, 1.0, 0.1116], ["Si", 0.8333, 0.3333, 0.1116], ["Si", 0.0, 0.6667, 0.1116], ["Si", 0.0, 0.1667, 0.1116], ["C", 0.1667, 0.6667, 0.1256], ["C", 0.3333, 0.0, 0.1256], ["C", 0.1667, 0.1667, 0.1256], ["C", 0.3333, 0.5, 0.1256], ["C", 0.5, 0.8333, 0.1256], ["C", 0.5, 0.3333, 0.1256], ["C", 0.6667, 0.6667, 0.1256], ["C", 0.8333, 0.0, 0.1256], ["C", 0.6667, 0.1667, 0.1256], ["C", 0.8333, 0.5, 0.1256], ["C", 0.0, 0.8333, 0.1256], ["C", 0.0, 0.3333, 0.1256], ["Si", 0.1667, 0.6667, 0.1675], ["Si", 0.3333, 0.0, 0.1675], ["Si", 0.1667, 0.1667, 0.1675], ["Si", 0.3333, 0.5, 0.1675], ["Si", 0.5, 0.8333, 0.1675], ["Si", 0.5, 0.3333, 0.1675], ["Si", 0.6667, 0.6667, 0.1675], ["Si", 0.8333, 0.0, 0.1675], ["Si", 0.6667, 0.1667, 0.1675], ["Si", 0.8333, 0.5, 0.1675], ["Si", 0.0, 0.8333, 0.1675], ["Si", 0.0, 0.3333, 0.1675], ["C", 1.0, 0.5, 0.1813], ["C", 0.1667, 0.8333, 0.1813], ["C", 0.0, 0.0, 0.1813], ["C", 0.1667, 0.3333, 0.1813], ["C", 0.3333, 0.6667, 0.1813], ["C", 0.3333, 0.1667, 0.1813], ["C", 0.5, 0.5, 0.1813], ["C", 0.6667, 0.8333, 0.1813], ["C", 0.5, 1.0, 0.1813], ["C", 0.6667, 0.3333, 0.1813], ["C", 0.8333, 0.6667, 0.1813], ["C", 0.8333, 0.1667, 0.1813], ["Si", 1.0, 0.5, 0.2233], ["Si", 0.1667, 0.8333, 0.2233], ["Si", 0.0, 0.0, 0.2233], ["Si", 0.1667, 0.3333, 0.2233], ["Si", 0.3333, 0.6667, 0.2233], ["Si", 0.3333, 0.1667, 0.2233], ["Si", 0.5, 0.5, 0.2233], ["Si", 0.6667, 0.8333, 0.2233], ["Si", 0.5, 1.0, 0.2233], ["Si", 0.6667, 0.3333, 0.2233], ["Si", 0.8333, 0.6667, 0.2233], ["Si", 0.8333, 0.1667, 0.2233], ["C", 0.1667, 0.6667, 0.2372], ["C", 0.3333, 0.0, 0.2372], ["C", 0.1667, 0.1667, 0.2372], ["C", 0.3333, 0.5, 0.2372], ["C", 0.5, 0.8333, 0.2372], ["C", 0.5, 0.3333, 0.2372], ["C", 0.6667, 0.6667, 0.2372], ["C", 0.8333, 0.0, 0.2372], ["C", 0.6667, 0.1667, 0.2372], ["C", 0.8333, 0.5, 0.2372], ["C", 0.0, 0.8333, 0.2372], ["C", 0.0, 0.3333, 0.2372], ["H", 0.1667, 0.6667, 0.261], ["H", 0.3333, 0.0, 0.261], ["H", 0.1667, 0.1667, 0.261], ["H", 0.3333, 0.5, 0.261], ["H", 0.5, 0.8333, 0.261], ["H", 0.5, 0.3333, 0.261], ["H", 0.6667, 0.6667, 0.261], ["H", 0.8333, 0.0, 0.261], ["H", 0.6667, 0.1667, 0.261], ["H", 0.8333, 0.5, 0.261], ["H", 0.0, 0.8333, 0.261], ["H", 0.0, 0.3333, 0.261], ["O", 0.7995, 0.1444, 0.6437], ["O", 0.6563, 0.6333, 0.6962], ["O", 0.3501, 0.4841, 0.6973], ["O", 0.7951, 0.064, 0.6999], ["O", 0.7805, 0.8168, 0.9141], ["O", 0.9287, 0.394, 0.9142], ["Ti", 0.9773, 0.1451, 0.7143], ["Ge", 0.3868, 0.4978, 0.8446], ["O", 0.904, 0.5035, 0.7049], ["Ge", 0.3496, 0.8211, 0.6635], ["O", 0.2012, 0.6455, 0.6912], ["O", 0.8521, 0.6943, 0.9624], ["Ge", 0.2395, 0.6721, 0.8389], ["O", 0.9251, 0.1328, 0.7526], ["O", 0.3034, 0.6565, 0.9629], ["O", 0.1904, 0.8039, 0.8514], ["O", 0.7196, 0.6176, 0.8101], ["Ge", 0.9136, 0.8533, 0.9405], ["O", 0.0746, 0.3783, 0.8024], ["Ti", 0.1409, 0.5842, 0.9373], ["O", 0.3374, 0.1804, 0.6437], ["O", 0.9637, 0.9596, 0.7084], ["O", 0.7445, 0.1747, 0.8071], ["Ge", 0.3441, 0.4444, 0.9373], ["O", 0.6525, 0.8238, 0.9639], ["Ge", 0.899, 0.9949, 0.7772], ["O", 0.0336, 0.1895, 0.9005], ["O", 0.2819, 0.1641, 0.8139], ["O", 0.6653, 0.8177, 0.6446], ["O", 0.3298, 0.2989, 0.9152], ["Ge", 0.5391, 0.4772, 0.7171], ["O", 0.9814, 0.9987, 0.9653], ["O", 0.3819, 0.6576, 0.8536], ["O", 0.0408, 0.9622, 0.7707], ["O", 0.4758, 0.5954, 0.9155], ["O", 0.6347, 0.3905, 0.7304], ["O", 0.8702, 0.6548, 0.866], ["O", 0.4752, 0.8902, 0.6931], ["O", 0.0402, 0.7806, 0.6872], ["O", 0.504, 0.5385, 0.7501], ["Ti", 0.2318, 0.1021, 0.7745], ["Ge", 0.2272, 0.4147, 0.7804], ["O", 0.3366, 0.0959, 0.7435], ["O", 0.8346, 0.1791, 0.9633], ["O", 0.9968, 0.522, 0.6452], ["Ti", 0.0337, 0.3479, 0.8871], ["O", 0.8112, 0.6583, 0.6435], ["Ge", 0.6045, 0.7655, 0.9271], ["O", 0.0531, 0.344, 0.7066], ["O", 0.9335, 0.0712, 0.8128], ["O", 0.2016, 0.4833, 0.9145], ["O", 0.8199, 0.3686, 0.7617], ["O", 0.2047, 0.8294, 0.6439], ["Ge", 0.9224, 0.2273, 0.8182], ["Ge", 0.4057, 0.9944, 0.724], ["O", 0.1908, 0.3471, 0.6442], ["Ti", 0.0882, 0.9707, 0.6821], ["Ge", 0.6593, 0.6582, 0.6587], ["O", 0.3137, 0.825, 0.7418], ["Ge", 0.2085, 0.5057, 0.7137], ["O", 0.2357, 0.5352, 0.7518], ["O", 0.2452, 0.929, 0.7952], ["O", 0.6911, 0.3428, 0.9628], ["O", 0.3374, 0.0297, 0.6885], ["O", 0.6215, 0.1836, 0.6884], ["O", 0.5435, 0.874, 0.9108], ["Ge", 0.0375, 0.6729, 0.8745], ["O", 0.5434, 0.5057, 0.8589], ["Ti", 0.6664, 0.6572, 0.7741], ["O", 0.3106, 0.1333, 0.9634], ["O", 0.6289, 0.316, 0.6426], ["O", 0.4558, 0.3342, 0.6879], ["O", 0.191, 0.3518, 0.963], ["O", 0.5011, 0.0008, 0.9646], ["O", 0.0169, 0.9888, 0.6454], ["O", 0.4799, 0.0906, 0.8404], ["O", 0.0777, 0.9339, 0.9196], ["Ge", 0.2151, 0.7769, 0.7746], ["O", 0.2301, 0.3551, 0.8616], ["O", 0.9983, 0.4965, 0.9653], ["O", 0.4843, 0.4871, 0.9642], ["O", 0.7235, 0.8483, 0.7751], ["O", 0.7962, 0.6555, 0.7509], ["Ti", 0.1995, 0.2004, 0.8873], ["O", 0.5027, 0.5108, 0.6422], ["Ge", 0.6338, 0.2581, 0.7549], ["Ti", 0.2877, 0.0258, 0.8348], ["O", 0.378, 0.4904, 0.8055], ["O", 0.0792, 0.5406, 0.8587], ["O", 0.2109, 0.0588, 0.8678], ["O", 0.5516, 0.2605, 0.7886], ["O", 0.6652, 0.1746, 0.9147], ["Ge", 0.2924, 0.3293, 0.6725], ["O", 0.1669, 0.1793, 0.6925], ["O", 0.4952, 0.9901, 0.6422], ["O", 0.3527, 0.682, 0.6427], ["O", 0.0954, 0.6902, 0.9106], ["O", 0.92, 0.2589, 0.8556], ["Ge", 0.4874, 0.1992, 0.6684], ["O", 0.5783, 0.085, 0.7417], ["O", 0.2215, 0.2664, 0.7633], ["O", 0.718, 0.3821, 0.8428], ["O", 0.172, 0.8275, 0.9649], ["Ge", 0.6246, 0.2272, 0.8208], ["Ti", 0.8773, 0.5403, 0.7432], ["Ge", 0.0242, 0.6153, 0.6787], ["O", 0.265, 0.6861, 0.801], ["Ge", 0.5226, 0.0106, 0.9262], ["O", 0.0419, 0.6541, 0.7632], ["Ti", 0.6684, 0.0544, 0.6745], ["Ge", 0.2338, 0.9782, 0.9408], ["O", 0.3566, 0.9882, 0.9143], ["Ge", 0.7935, 0.2893, 0.9409], ["Ge", 0.7119, 0.5419, 0.8442]]}, "definitions": "The barrier for holes is the channel's valence edge less the insulator's, and that for electrons is the insulator's conduction edge less the channel's. By our own rule, the glass's valence edge passes over one filled level for every 20 anions, which in oxides usually puts it 0.2 to 0.7 eV under the highest, and with nitrogen can put it further. Its conduction edge passes over up to as many empty levels that are spread over fewer than ten atoms.", "run_times": ["r²SCAN and HSE06 on the channel's crystal (8 atoms): 8 s on 16 vCPUs (Intel Xeon).", "melt, quench and vibrations of the glass with PET-MAD, 6 runs (111 atoms): 2,378 to 5,101 s each on 4 vCPUs (AMD EPYC).", "r²SCAN relaxation of the glass in the DFT code, 6 runs (111 atoms): 291 to 815 s each on 16 vCPUs (Intel Xeon).", "levels of the glass in the DFT code, once with HSE06 and twice with dielectric-dependent PBE0, 6 runs (111 atoms): 622 to 1,038 s each on 16 vCPUs (Intel Xeon).", "melt and quench of the insulator on the channel with PET-MAD, 10 runs (282 atoms): 1,176 to 2,653 s each on 16 vCPUs (AMD EPYC).", "r²SCAN relaxation of the stack in the DFT code, 10 runs (378 atoms): 269 to 548 s each on 16 vCPUs (Intel Xeon)."]}